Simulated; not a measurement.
{"material": "NiAs on AlN(10-10)", "family": "contacts to nitride semiconductors", "design": {"semiconductor": "AlN", "face": "(10-10)", "contact": "NiAs"}, "name": "NiAs on AlN(10-10)", "semiconductor": "AlN", "semiconductor_face": "(10-10)", "contact": "NiAs", "contact_structure": "NiAs type", "contact_space_group": "P6_3/mmc", "spin": "none, so any magnetic order is left out", "terminating_element": null, "segregated_element": null, "method": "Periodic cells of alternating semiconductor and contact, each with two interfaces and its own orientation of the contact, which takes the strain. The learned potential PET-MAD chose each cell's endings and arrangement. Our DFT code then relaxed all but the semiconductor's middle in r²SCAN (PAW, 480 eV). A barrier joins r²SCAN's Fermi level to the bulk's HSE06 band edges through the electrostatic potential in that middle, with spin–orbit coupling in the valence edge. It and the interface energy are means of the cell's two interfaces. The interface energy is against the bulk semiconductor and the strained contact, whose strain energy is the learned potential's, at the chemical potentials given, which are in the middle of any range that is left free, and against the pure element for any added atoms. That with no reservoir has each cell at the potentials that favour it least, of those that the two crystals allow. A relaxation has settled once its forces are under 0.12 eV/Å and the next step promises under 0.03 eV, or once they are under 0.35 eV/Å and two steps have gained under 0.03 eV.", "check_against_measurements": {"summary": "This method failed its comparison with measurements on such contacts. Against published electron barriers of 13 contacts on GaN and AlN, it was 1.16 eV off (root mean square), though studies of n-type and p-type layers differ by more than that among themselves. Within one study, the difference between two contacts was 1.00 eV off, which is worse than the 0.42 eV of predicting none. AlGaN₂, BN, most compounds and interface energies are unchecked. That comparison came before the search was made to favour stoichiometric faces, and a rerun of most of its cases was still worse than predicting none. The calculated gaps of GaN and AlN are 3.15 and 5.61 eV, against a measured 3.43 (Liu et al., MRS Proceedings) and 6.02 (Physical Review B 82, 075208, 2010). So these values are this method's, and aren't known to be a real contact's.", "properties": {}}, "notes": ["with one cell, the barrier is that of the arrangement found, and another search could give a different one", "arsenic's chemical potential is against its layers as r²SCAN relaxed them, which lie much further apart than in grey arsenic", "every interface is clean and at 0 K; the search lets the outer 3 to 4 Å of each crystal mix, which for a reactive metal can take up most or all of the contact, as that may be only 11 Å thick", "the search is short and can miss the lowest arrangement, and the barriers have no image lowering or band bending", "the k-mesh is shifted to leave out the zone's centre, so states at a band's very edge aren't sampled; a negative barrier means that the Fermi level lies in the band, and its size is rough", "VASP supplied the band edges' small steps from the k-mesh to the true extrema, and the spin–orbit shift", "in choosing the cells, any more or less N than a stoichiometric face has was priced at whichever end of the semiconductor's range of chemical potentials favours it least"], "electron_barrier_eV": 3.01, "hole_barrier_eV": 2.6, "hse06_band_gap_eV": 5.61, "interface_energy_J_per_m2": 2.09, "interface_energy_with_no_reservoir_J_per_m2": 2.2, "values_are": "means over the cells", "cells_without_a_result": 0, "barrier_standard_error_eV": 0.27, "barrier_standard_error_is": "from the 0.27 eV by which such a contact's cells usually scatter", "chemical_potentials_against_the_elements_eV": {"Al": -1.63, "N": -1.63, "Ni": -0.29, "As": -0.29}, "cells": [{"contact_face": "(10-11)", "contact_strains_percent": [0.6, -3.8], "area_angstrom2": 61.8, "formula": "Al72As30N72Ni33", "electron_barrier_eV": 3.01, "hole_barrier_eV": 2.6, "interface_energy_J_per_m2": 2.09, "k_mesh": [4, 4, 1], "largest_force_eV_per_angstrom": 0.089, "relaxation_settled": true, "thickest_mixed_layer_angstrom": 0.0, "contact_atoms": 63, "contact_atoms_over_3.6_angstrom_from_the_semiconductors": 41, "structure_from_the_learned_potential": {"lattice_angstrom": [[-6.212, 0.0, 0.0], [-3.106, -9.947, 0.0], [2.459, 0.307, 38.868]], "species": ["Ni", "Ni", "Ni", "As", "As", "Ni", "Ni", "As", "Ni", "As", "As", "Ni", "As", "Ni", "Ni", "Al", "N", "N", "Al", "N", "Al", "Al", "N", "N", "Al", "N", "N", "Al", "Al", "N", "Al", "N", "Al", "Al", "Al", "N", "N", "Al", "N", "N", "N", "N", "N", "Al", "Al", "Al", "Al", "Al", "N", "Al", "N", "Al", "N", "Al", "N", "Al", "N", "Al", "N", "Al", "N", "Al", "N", "Al", "N", "Al", "N", "Al", "N", "Al", "N", "Al", "N", "Al", "N", "Al", "N", "Al", "N", "Al", "N", "Al", "N", "Al", "N", "Al", "N", "Al", "N", "Al", "N", "Al", "N", "Al", "N", "Al", "N", "Al", "N", "Al", "N", "Al", "N", "Al", "N", "Al", "N", "Al", "N", "Al", "N", "Al", "N", "Al", "N", "Al", "N", "Al", "N", "Al", "N", "Al", "N", "Al", "N", "Al", "N", "Al", "Al", "Al", "Al", "N", "N", "N", "N", "N", "N", "Al", "N", "Al", "Al", "Al", "N", "Al", "N", "Al", "Al", "N", "N", "Al", "N", "N", "N", "Al", "Al", "N", "N", "Al", "Al", "Ni", "Ni", "As", "Ni", "As", "As", "As", "Ni", "Ni", "Ni", "As", "As", "Ni", "Ni", "Ni", "As", "As", "As", "Ni", "Ni", "Ni", "As", "As", "As", "Ni", "Ni", "Ni", "As", "As", "As", "Ni", "Ni", "Ni", "As", "As", "As", "Ni", "Ni", "Ni", "As", "As", "As", "Ni", "Ni", "Ni", "As", "As", "As"], "cartesian_positions_angstrom": [[-6.08, -1.669, -15.44], [-3.933, -8.645, -15.435], [-5.022, -5.229, -15.328], [-8.163, -8.022, -14.306], [-3.969, -1.332, -14.277], [-1.837, -2.669, -14.282], [-7.297, -5.82, -14.247], [-3.113, -4.672, -14.096], [-6.229, -9.221, -13.804], [-1.104, -0.325, -13.798], [-6.037, -3.972, -13.497], [-3.382, -6.726, -13.1], [-5.666, -7.122, -13.072], [-5.894, -1.773, -12.933], [-3.733, -3.025, -12.709], [-3.12, -0.048, -11.304], [-6.172, -6.796, -11.215], [-3.141, -1.908, -11.177], [-6.199, -4.906, -11.142], [-3.116, -6.818, -11.163], [-3.123, -4.969, -11.118], [-6.23, -0.045, -11.11], [-6.214, -1.876, -11.033], [-7.753, -9.324, -10.399], [-7.765, -7.439, -10.385], [-4.696, -9.335, -10.369], [-1.556, -4.375, -10.32], [-1.592, -2.484, -10.325], [-4.634, -7.448, -10.297], [-4.662, -4.364, -10.257], [-4.654, -2.47, -10.248], [-7.753, -6.871, -8.565], [-4.651, 0.018, -8.53], [-1.568, -0.0, -8.523], [-7.763, -4.971, -8.499], [-1.567, -1.892, -8.52], [-4.661, -6.869, -8.516], [-4.66, -4.976, -8.464], [-4.655, -1.872, -8.48], [-3.109, -9.345, -7.657], [-6.215, -9.343, -7.638], [-3.1, -4.378, -7.615], [-6.218, -4.372, -7.616], [-3.096, -7.449, -7.632], [-6.215, -7.451, -7.622], [-6.221, -2.466, -7.613], [-3.105, -2.472, -7.602], [-3.103, -4.964, -5.815], [-3.103, -6.864, -5.842], [-6.214, -4.961, -5.816], [-6.214, -6.859, -5.837], [-3.106, -9.931, -5.832], [-6.215, -1.882, -5.829], [-6.212, -9.933, -5.825], [-3.105, -1.883, -5.823], [-4.659, -7.446, -4.931], [-4.659, -9.345, -4.931], [-7.765, -7.446, -4.931], [-7.765, -9.345, -4.931], [-1.553, -2.472, -4.931], [-1.553, -4.371, -4.931], [-4.659, -2.472, -4.931], [-4.659, -4.371, -4.931], [-1.553, -4.959, -3.138], [-7.765, -6.858, -3.138], [-4.659, -4.959, -3.138], [-4.659, -6.858, -3.138], [-7.765, -9.932, -3.138], [-4.659, -1.885, -3.138], [-4.659, -9.932, -3.138], [-1.553, -1.885, -3.138], [-3.106, -7.446, -2.242], [-3.106, -9.345, -2.242], [-6.212, -7.446, -2.242], [-6.212, -9.345, -2.242], [-6.212, -2.472, -2.242], [-6.212, -4.371, -2.242], [-3.106, -2.472, -2.242], [-3.106, -4.371, -2.242], [-6.212, -4.959, -0.448], [-6.212, -6.858, -0.448], [-3.106, -4.959, -0.448], [-3.106, -6.858, -0.448], [-6.212, -9.932, -0.448], [-3.106, -1.885, -0.448], [-3.106, -9.932, -0.448], [-6.212, -1.885, -0.448], [-7.765, -7.446, 0.448], [-7.765, -9.345, 0.448], [-4.659, -7.446, 0.448], [-4.659, -9.345, 0.448], [-4.659, -2.472, 0.448], [-4.659, -4.371, 0.448], [-1.553, -2.472, 0.448], [-1.553, -4.371, 0.448], [-4.659, -4.959, 2.242], [-4.659, -6.858, 2.242], [-1.553, -4.959, 2.242], [-7.765, -6.858, 2.242], [-4.659, -9.932, 2.242], [-1.553, -1.885, 2.242], [-7.765, -9.932, 2.242], [-4.659, -1.885, 2.242], [-6.212, -7.446, 3.138], [-6.212, -9.345, 3.138], [-3.106, -7.446, 3.138], [-3.106, -9.345, 3.138], [-3.106, -2.472, 3.138], [-3.106, -4.371, 3.138], [-6.212, -2.472, 3.138], [-6.212, -4.371, 3.138], [-3.106, -4.959, 4.931], [-3.106, -6.858, 4.931], [-6.212, -4.959, 4.931], [-6.212, -6.858, 4.931], [-3.106, -9.932, 4.931], [-6.212, -1.885, 4.931], [-6.212, -9.932, 4.931], [-3.106, -1.885, 4.931], [-4.656, -7.449, 5.817], [-4.656, -9.348, 5.84], [-7.767, -7.449, 5.819], [-7.766, -9.348, 5.842], [-1.552, -2.471, 5.828], [-1.556, -4.368, 5.823], [-4.659, -2.468, 5.828], [-4.66, -4.366, 5.822], [-4.662, -4.954, 7.6], [-7.775, -4.957, 7.602], [-1.542, 0.011, 7.629], [-4.657, 0.016, 7.634], [-4.651, -6.86, 7.616], [-7.769, -6.864, 7.62], [-1.548, -1.883, 7.644], [-4.656, -1.879, 7.646], [-6.221, -4.353, 8.476], [-3.116, -4.369, 8.499], [-6.204, -7.462, 8.473], [-6.199, -9.355, 8.527], [-3.107, -7.46, 8.508], [-3.103, -2.476, 8.519], [-6.206, -2.462, 8.53], [-3.104, -9.357, 8.566], [-6.231, -4.962, 10.241], [-6.202, -6.85, 10.257], [-3.136, -4.971, 10.289], [-3.104, 0.033, 10.324], [-3.1, -6.859, 10.328], [-3.087, -1.861, 10.364], [-6.176, 0.033, 10.39], [-6.208, -1.861, 10.409], [-1.574, -4.396, 11.066], [-4.696, -4.337, 11.085], [-7.735, -7.449, 11.114], [-1.554, -2.569, 11.15], [-7.727, -9.292, 11.188], [-4.648, -9.257, 11.216], [-4.665, -7.344, 11.214], [-4.636, -2.5, 11.232], [-5.06, -5.309, 12.663], [-1.716, -4.794, 12.951], [-4.991, -9.444, 13.122], [-7.319, -9.205, 13.132], [-6.779, -6.667, 13.498], [-4.306, -1.61, 13.701], [-1.47, -2.674, 13.788], [-4.58, -7.285, 14.028], [-6.445, -0.812, 14.287], [-5.527, -3.421, 14.379], [-3.664, -5.09, 14.355], [-2.748, -8.516, 14.543], [-1.631, -4.482, 15.414], [-2.631, -1.403, 15.396], [-6.843, -7.905, 15.452], [-0.651, -0.734, 16.589], [-4.773, -7.342, 16.496], [-5.823, -4.016, 16.577], [-4.773, -1.899, 16.706], [-8.852, -8.534, 16.891], [-3.698, -5.244, 16.772], [-6.721, -9.754, 16.912], [-7.78, -6.361, 16.978], [-2.664, -3.097, 17.062], [-6.749, -2.526, 18.202], [-4.699, -9.122, 18.135], [-5.744, -5.772, 18.16], [-4.67, -1.898, 19.165], [-8.833, -8.525, 19.235], [-3.638, -5.218, 19.186], [-2.596, -3.085, 19.521], [-6.764, -9.737, 19.365], [-7.777, -6.408, 19.498], [-1.542, -0.969, 19.731], [-5.704, -7.597, 19.689], [-6.783, -4.304, 19.816], [-4.678, -3.715, 20.741], [-5.67, -0.316, 20.809], [-3.618, -7.04, 20.766], [-2.6, -3.096, 21.988], [-6.621, -9.685, 21.789], [-7.782, -6.428, 21.984], [-6.625, -4.261, 22.296], [-1.466, -1.016, 22.161], [-5.638, -7.551, 22.136], [-5.556, -2.144, 22.297], [-3.592, -8.788, 22.477], [-4.528, -5.482, 22.321]]}, "structure_relaxed_in_r2scan": {"lattice_angstrom": [[-6.212, 0.0, 0.0], [-3.106, -9.947, 0.0], [2.421, 0.269, 38.911]], "species": ["Ni", "Ni", "Ni", "As", "As", "Ni", "Ni", "As", "Ni", "As", "As", "Ni", "As", "Ni", "Ni", "Al", "N", "N", "Al", "N", "Al", "Al", "N", "N", "Al", "N", "N", "Al", "Al", "N", "Al", "N", "Al", "Al", "Al", "N", "N", "Al", "N", "N", "N", "N", "N", "Al", "Al", "Al", "Al", "Al", "N", "Al", "N", "Al", "N", "Al", "N", "Al", "N", "Al", "N", "Al", "N", "Al", "N", "Al", "N", "Al", "N", "Al", "N", "Al", "N", "Al", "N", "Al", "N", "Al", "N", "Al", "N", "Al", "N", "Al", "N", "Al", "N", "Al", "N", "Al", "N", "Al", "N", "Al", "N", "Al", "N", "Al", "N", "Al", "N", "Al", "N", "Al", "N", "Al", "N", "Al", "N", "Al", "N", "Al", "N", "Al", "N", "Al", "N", "Al", "N", "Al", "N", "Al", "N", "Al", "N", "Al", "N", "Al", "N", "Al", "Al", "Al", "Al", "N", "N", "N", "N", "N", "N", "Al", "N", "Al", "Al", "Al", "N", "Al", "N", "Al", "Al", "N", "N", "Al", "N", "N", "N", "Al", "Al", "N", "N", "Al", "Al", "Ni", "Ni", "As", "Ni", "As", "As", "As", "Ni", "Ni", "Ni", "As", "As", "Ni", "Ni", "Ni", "As", "As", "As", "Ni", "Ni", "Ni", "As", "As", "As", "Ni", "Ni", "Ni", "As", "As", "As", "Ni", "Ni", "Ni", "As", "As", "As", "Ni", "Ni", "Ni", "As", "As", "As", "Ni", "Ni", "Ni", "As", "As", "As"], "cartesian_positions_angstrom": [[-6.075, -1.593, -15.461], [-3.925, -8.707, -15.49], [-5.004, -5.206, -15.25], [-8.194, -8.009, -14.324], [-3.942, -1.327, -14.296], [-1.762, -2.694, -14.303], [-7.304, -5.819, -14.253], [-3.082, -4.644, -14.068], [-6.237, -9.201, -13.814], [-1.106, -0.318, -13.785], [-6.048, -3.966, -13.47], [-3.394, -6.69, -13.09], [-5.683, -7.11, -13.084], [-5.872, -1.769, -12.958], [-3.648, -2.968, -12.731], [-3.121, -0.033, -11.326], [-6.173, -6.779, -11.205], [-3.136, -1.885, -11.14], [-6.197, -4.892, -11.141], [-3.118, -6.798, -11.147], [-3.129, -4.936, -11.146], [-6.231, -0.03, -11.142], [-6.205, -1.856, -11.031], [-7.756, -9.31, -10.393], [-7.766, -7.426, -10.394], [-4.694, -9.325, -10.364], [-1.559, -4.358, -10.308], [-1.582, -2.466, -10.33], [-4.637, -7.437, -10.31], [-4.665, -4.354, -10.237], [-4.652, -2.461, -10.256], [-7.753, -6.862, -8.556], [-4.652, 0.023, -8.551], [-1.567, 0.008, -8.543], [-7.765, -4.963, -8.512], [-1.562, -1.883, -8.507], [-4.662, -6.862, -8.509], [-4.66, -4.969, -8.475], [-4.657, -1.866, -8.469], [-3.108, -9.343, -7.652], [-6.216, -9.34, -7.636], [-3.101, -4.373, -7.608], [-6.22, -4.368, -7.609], [-3.096, -7.447, -7.64], [-6.216, -7.447, -7.63], [-6.22, -2.462, -7.618], [-3.104, -2.467, -7.609], [-3.103, -4.963, -5.823], [-3.103, -6.863, -5.836], [-6.215, -4.96, -5.824], [-6.214, -6.859, -5.83], [-3.106, -9.931, -5.842], [-6.214, -1.881, -5.821], [-6.213, -9.932, -5.836], [-3.104, -1.882, -5.816], [-4.659, -7.446, -4.931], [-4.659, -9.345, -4.931], [-7.765, -7.446, -4.931], [-7.765, -9.345, -4.931], [-1.553, -2.472, -4.931], [-1.553, -4.371, -4.931], [-4.659, -2.472, -4.931], [-4.659, -4.371, -4.931], [-1.553, -4.959, -3.138], [-7.765, -6.858, -3.138], [-4.659, -4.959, -3.138], [-4.659, -6.858, -3.138], [-7.765, -9.932, -3.138], [-4.659, -1.885, -3.138], [-4.659, -9.932, -3.138], [-1.553, -1.885, -3.138], [-3.106, -7.446, -2.242], [-3.106, -9.345, -2.242], [-6.212, -7.446, -2.242], [-6.212, -9.345, -2.242], [-6.212, -2.472, -2.242], [-6.212, -4.371, -2.242], [-3.106, -2.472, -2.242], [-3.106, -4.371, -2.242], [-6.212, -4.959, -0.448], [-6.212, -6.858, -0.448], [-3.106, -4.959, -0.448], [-3.106, -6.858, -0.448], [-6.212, -9.932, -0.448], [-3.106, -1.885, -0.448], [-3.106, -9.932, -0.448], [-6.212, -1.885, -0.448], [-7.765, -7.446, 0.448], [-7.765, -9.345, 0.448], [-4.659, -7.446, 0.448], [-4.659, -9.345, 0.448], [-4.659, -2.472, 0.448], [-4.659, -4.371, 0.448], [-1.553, -2.472, 0.448], [-1.553, -4.371, 0.448], [-4.659, -4.959, 2.242], [-4.659, -6.858, 2.242], [-1.553, -4.959, 2.242], [-7.765, -6.858, 2.242], [-4.659, -9.932, 2.242], [-1.553, -1.885, 2.242], [-7.765, -9.932, 2.242], [-4.659, -1.885, 2.242], [-6.212, -7.446, 3.138], [-6.212, -9.345, 3.138], [-3.106, -7.446, 3.138], [-3.106, -9.345, 3.138], [-3.106, -2.472, 3.138], [-3.106, -4.371, 3.138], [-6.212, -2.472, 3.138], [-6.212, -4.371, 3.138], [-3.106, -4.959, 4.931], [-3.106, -6.858, 4.931], [-6.212, -4.959, 4.931], [-6.212, -6.858, 4.931], [-3.106, -9.932, 4.931], [-6.212, -1.885, 4.931], [-6.212, -9.932, 4.931], [-3.106, -1.885, 4.931], [-4.656, -7.447, 5.826], [-4.656, -9.345, 5.833], [-7.767, -7.447, 5.827], [-7.766, -9.345, 5.835], [-1.551, -2.47, 5.837], [-1.555, -4.367, 5.815], [-4.66, -2.468, 5.837], [-4.659, -4.365, 5.815], [-4.662, -4.947, 7.607], [-7.774, -4.949, 7.607], [-1.542, 0.02, 7.635], [-4.658, 0.024, 7.639], [-4.65, -6.852, 7.613], [-7.77, -6.855, 7.615], [-1.546, -1.874, 7.638], [-4.656, -1.871, 7.64], [-6.22, -4.343, 8.466], [-3.113, -4.358, 8.487], [-6.206, -7.448, 8.486], [-6.2, -9.34, 8.517], [-3.106, -7.447, 8.525], [-3.101, -2.465, 8.529], [-6.206, -2.453, 8.545], [-3.104, -9.345, 8.556], [-6.235, -4.941, 10.248], [-6.205, -6.828, 10.246], [-3.133, -4.95, 10.294], [-3.106, 0.053, 10.329], [-3.098, -6.836, 10.324], [-3.087, -1.841, 10.345], [-6.179, 0.053, 10.395], [-6.202, -1.843, 10.396], [-1.574, -4.358, 11.059], [-4.692, -4.326, 11.068], [-7.731, -7.421, 11.136], [-1.555, -2.536, 11.171], [-7.731, -9.261, 11.17], [-4.651, -9.228, 11.193], [-4.669, -7.314, 11.23], [-4.629, -2.495, 11.232], [-5.089, -5.309, 12.675], [-1.706, -4.831, 12.961], [-4.991, -9.45, 13.112], [-7.323, -9.318, 13.131], [-6.78, -6.684, 13.489], [-4.277, -1.666, 13.683], [-1.511, -2.681, 13.779], [-4.575, -7.309, 14.031], [-6.436, -0.839, 14.214], [-5.529, -3.412, 14.397], [-3.666, -5.092, 14.348], [-2.735, -8.541, 14.53], [-1.627, -4.5, 15.426], [-2.639, -1.44, 15.427], [-6.826, -7.929, 15.418], [-0.6, -0.741, 16.545], [-4.768, -7.367, 16.502], [-5.795, -4.044, 16.583], [-4.744, -1.922, 16.808], [-8.824, -8.547, 16.893], [-3.678, -5.278, 16.795], [-6.7, -9.782, 16.894], [-7.754, -6.389, 16.973], [-2.663, -3.131, 17.087], [-6.773, -2.584, 18.187], [-4.693, -9.154, 18.119], [-5.763, -5.78, 18.168], [-4.711, -1.924, 19.228], [-8.841, -8.536, 19.248], [-3.646, -5.245, 19.219], [-2.603, -3.098, 19.578], [-6.761, -9.77, 19.352], [-7.77, -6.44, 19.553], [-1.527, -1.003, 19.726], [-5.682, -7.621, 19.688], [-6.792, -4.336, 19.849], [-4.688, -3.755, 20.782], [-5.675, -0.337, 20.826], [-3.626, -7.076, 20.808], [-2.656, -3.122, 22.064], [-6.624, -9.7, 21.762], [-7.843, -6.463, 22.066], [-6.692, -4.281, 22.303], [-1.507, -1.069, 22.159], [-5.689, -7.568, 22.145], [-5.581, -2.172, 22.323], [-3.637, -8.828, 22.509], [-4.564, -5.525, 22.363]]}}], "notes_on_the_results": {"notes": ["the search could add or remove atoms at the chemical potentials given, as if from a reservoir, and the interface energy includes what that gained; had the two crystals been their only source, with pure elements left over, the same cells would give 2.20 J/m², or less if those elements reacted in turn"]}, "run_times": ["structure search with the learned potential PET-MAD (207 atoms): 624 s on 16 vCPUs (Intel Xeon).", "r²SCAN relaxation in our DFT code (207 atoms): 381 s on 16 vCPUs (Intel Xeon).", "r²SCAN single point in our DFT code (207 atoms): 2,958 s on 16 vCPUs (Intel Xeon)."]}